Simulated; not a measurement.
{"property": "adsorption energy", "adsorbate": "AlCl3", "adsorbate_name": "aluminium trichloride", "adsorbate_formula": "AlCl3", "surface": "bare amorphous Al₂O₃", "series": ["Adsorption of the methylaluminium chlorides on bare amorphous Al₂O₃, changing the number of Cl", "Adsorption of compounds of Al on bare amorphous Al₂O₃, changing the ligands", "Adsorption of AlCl3 on bare Al₂O₃, changing its form and face", "Adsorption of AlCl3 on amorphous Al₂O₃, changing how the surface is ended"], "definition": "The energy of the slab with one adsorbate, less those of the relaxed clean slab and the free adsorbate, so that a negative one means binding. It has no zero-point, thermal or spin–orbit term.", "method": "Plane-wave PAW DFT, with a dipole correction and Gaussian smearing of 0.01 eV, extrapolated to none. r²SCAN+rVV10 relaxed the slabs at a cutoff of 570 eV with the Γ point. rev-vdW-DF2, RPBE-D3, HSE06-D3 and ωB97M-V are self-consistent single points on those structures, at 510 eV (570 for ωB97M-V). D3 is the dftd3 library's, with zero damping for RPBE and Becke–Johnson damping for HSE06. The free adsorbate is in a box, at Γ. The DFT code's cutoffs are the middle of a smooth edge, and its single points have its search for lower electronic states. The slab's runs have no spin, and that with the adsorbate was tested for a magnetic state.", "slab": "The slab was cut from a glass that the learned potential PET-MAD-S 1.6 quenched from the melt, and that r²SCAN+rVV10 relaxed to zero stress. Its lower part is held, and carries three split water molecules. That potential placed the water, and annealed the slab, and r²SCAN+rVV10 then chose among several forms. Its cell has 36 Al, 57 O and 6 H, and one adsorbate on one side, which is 0.90 per nm².", "search": "The learned potential PET-MAD with D3 and another learned potential proposed poses from 208 starts and 48 further moves. DFT took a few steps in 10 trials, and went on to relax 3. The search was for the whole molecule, and didn't look for its reactions, whose products may lie much lower. Starts were put in contact, so a barrier may lie between the gas and a structure here.", "known_errors": "Against 25 measured energies of small molecules on bare MgO, TiO₂ and ZnO, r²SCAN+rVV10 passed our check. It missed them by 0.12 eV on average (20% of their mean), always binding too strongly, and changes between like cases by 0.08 eV (23%). The other methods' errors in the energies were 9% in rev-vdW-DF2, 17% in RPBE-D3, 24% in HSE06-D3 and 19% in ωB97M-V. None of those adsorbates had Al or Cl, so this case counts as unchecked. In 76 adsorptions of molecules on silicon and, less often, its oxide and nitride, mostly weak ones, the mean differences from our values corrected to CCSD(T) were 8% (0.05 eV) for r²SCAN+rVV10, 10% for rev-vdW-DF2, 12% for ωB97M-V, 15% for RPBE-D3 and 17% for HSE06-D3. In 70 random cases, two searches that were at least as thorough as this one differed by over 0.05 eV in five (by up to 1.2 eV, or about 50%), and in a sixth only one of them found a minimum with the molecule whole. So a lower structure is missed in a few per cent or more. In 25 cases, 1.3 to 2 times the area moved the energy by 0.02 eV on average (1%), and 0.19 at most. In 27 cases on nine crystalline faces, a slab half as thick again moved it by 0.01 eV on average (1%) and 0.08 at most, but on rutile TiO₂(110) the thickness moved it by up to 0.3 eV (12%). ", "notes": ["This is one patch of 1.1 nm² of one glass, whose sites differ from each other and from other patches'.", "The energies count from a single molecule, but its vapour can be largely dimers or larger clusters, from which it would bind less strongly."], "doubts": ["Some of these results are doubtful; see the notes after them."], "adsorption_energy_eV": {"r²SCAN+rVV10": -3.54, "rev-vdW-DF2": -3.3, "RPBE-D3": -3.15, "HSE06-D3": -3.62, "ωB97M-V": -3.52}, "agreement": "The 5 functionals agree on the sign. They span 0.47 eV, or 13% of r²SCAN+rVV10's value.", "the_same_from_half_of_Al2Cl6_eV": {"r²SCAN+rVV10": -2.82, "rev-vdW-DF2": -2.67, "RPBE-D3": -2.59, "HSE06-D3": -2.9, "ωB97M-V": -2.84}, "in_r²SCAN+rVV10": {"geometry": {"about": "A bond here is a distance within 0.4 Å of the sum of two covalent radii, or 0.3 Å with H.", "binding": "Its Al is bonded to 2 O of the surface; 2 of its Cl are each bonded to 1 Al of the surface. Within the slab 2 Al–O bonds opened and 1 Al–O bond formed.", "bonds_to_the_surface": {"adsorbate Al (which had bonds to 3 Cl) to surface O (which had bonds to 3 Al)": {"ang": [1.82], "bond_index_ICOBI": [0.47]}, "adsorbate Cl (which had bonds to 1 Al) to surface Al (which had bonds to 4 O)": {"ang": [2.18], "bond_index_ICOBI": [0.71]}, "adsorbate Al (which had bonds to 3 Cl) to surface O (which had bonds to 2 Al)": {"ang": [1.86], "bond_index_ICOBI": [0.44]}, "adsorbate Cl (which had bonds to 1 Al) to surface Al (which had bonds to 3 O)": {"ang": [2.29], "bond_index_ICOBI": [0.52]}}, "height_of_its_lowest_Al_over_the_outermost_O_ang": 1.09, "its_most_changed_bonds_free_and_adsorbed_ang": {"Al–Cl": [[2.066, 2.606], [2.066, 2.279], [2.066, 2.087]]}, "angles_free_and_adsorbed_deg": {"at its bonded Al": [[120.0, 120.0, 120.0], [88.1, 99.8, 113.6]]}, "largest_move_in_the_slab_but_for_H_ang": {"Al": 0.85}, "shortest_distance_to_its_periodic_images_ang": 7.1}, "parts_of_the_energy_eV": {"straining_the_slab": 2.69, "straining_the_adsorbate": 2.95, "joining_the_two_in_those_shapes": -9.18}, "rVV10's_term_within_the_whole_eV": -0.28, "bader_charges_e": {"net_on_the_adsorbate's_atoms": 0.02, "at_its_closest_bonds_before_and_after": {"surface O (which had bonds to 3 Al)": [-1.71, -1.73], "surface Al (which had bonds to 4 O)": [2.56, 2.56], "adsorbate Al (which had bonds to 3 Cl)": [2.44, 2.52], "surface O (which had bonds to 2 Al)": [-1.68, -1.71]}}, "dipole_of_the_free_adsorbate_debye": 0.0, "shift_of_the_vacuum_level_on_adsorption_eV": 0.24, "vibrations": {"about": "Harmonic and unscaled. The slab is fixed but for atoms bonded to the adsorbate (unless 6.5 or more times as heavy as their partner), so some modes are partly the slab's. The zero-point change is with all of it fixed. The adsorbed list has only modes with over 12% of their kinetic energy on the adsorbate, so it may lack the Al–O and Al–Cl stretching against the surface, in which mostly the slab's lighter atom moves. Modes against the surface are rough, and those under 100 cm⁻¹ aren't listed.", "free_per_cm": [626, 624, 385, 200, 146, 145], "adsorbed_per_cm": [671, 602, 572, 554, 541, 432, 396, 389, 316, 287, 225, 212, 180, 164, 150, 117, 111], "change_of_zero_point_energy_on_adsorption_eV": 0.05}, "other_relaxed_structures": [{"binding": "Its Al is bonded to 1 O of the surface; 1 of its Cl is bonded to 1 Al of the surface.", "closest_bonds": ["adsorbate Al (which had bonds to 3 Cl) to surface O (which had bonds to 2 Al), 1.76 Å", "adsorbate Cl (which had bonds to 1 Al) to surface Al (which had bonds to 3 O), 2.30 Å"], "energy_from_the_same_zero_eV": -3.12}, {"binding": "It is split into AlCl2 (bonded to the surface's Al and O) and Cl (bonded to the surface's Al). Within the adsorbate 1 Al–Cl bond opened. Within the slab 2 Al–O bonds opened and 1 Al–O bond formed.", "energy_from_the_same_zero_eV": -3.23}], "structure": {"about": "In Å, from the slab's nearest atom, with z along the outward normal.", "cell_ang": [[10.363, 0.0, 0.0], [-0.074, 10.699, 0.0], [0.0, 0.0, 31.0]], "adsorbate": ["Al 0.58 0.85 1.50", "Cl -0.75 0.87 3.10", "Cl 2.64 1.67 2.01", "Cl 1.56 -1.55 1.77"], "nearest_atoms_of_the_slab": ["O 0.00 0.00 0.00", "O 0.38 2.34 0.41", "Al 0.79 -1.53 -0.27", "Al 2.07 2.73 0.06", "Al -0.81 1.52 -0.78", "O 2.60 1.47 -1.08", "O 0.67 -3.14 -0.92", "O 1.98 -1.11 -1.52", "O 3.05 4.04 -0.32", "Al 1.56 0.50 -2.12", "Al 4.31 1.30 -1.44", "O -2.41 0.59 -0.94", "O 0.13 1.57 -2.29", "O -0.91 -1.24 -2.45"]}}, "orbital_levels_from_the_vacuum_eV": {"about": "A thin slab's edges differ from a thick crystal's, and may be those of either face. An empty level within 1.2 eV of the vacuum is left out.", "r²SCAN+rVV10": {"clean_slab_over_the_whole_zone": {"highest_filled": -7.2, "lowest_empty": -2.87}, "free_adsorbate": {"highest_filled": -8.32, "lowest_empty": -1.8}, "with_the_adsorbate_on_the_mesh": {"highest_filled": -7.61, "lowest_empty": -3.18, "shares_of_those_on_the_adsorbate": [0.0, 0.02]}}, "HSE06": {"clean_slab_over_the_whole_zone": {"highest_filled": -8.03, "lowest_empty": -2.64}, "free_adsorbate": {"highest_filled": -9.01, "lowest_empty": -1.85}, "with_the_adsorbate_on_the_mesh": {"highest_filled": -8.46, "lowest_empty": -2.95, "shares_of_those_on_the_adsorbate": [0.0, 0.03]}}}, "notes_on_the_results": {"doubts": ["It counts as whole, but has 1 Al–Cl bond stretched by over 18%, and so has gone part of the way to a reaction."]}, "runs_below": "They are those on the slab with its adsorbate, and any that ran out of memory. The references' had like inputs, and are left out with their warnings. The first steps were stopped after six on purpose, which the DFT code can call a failure.", "run_times": ["relaxations with a learned potential, and not DFT (103 atoms): 25 s on one shared H100.", "search for poses with the learned potential PET-MAD-S 1.6.0 and D3 (103 atoms): 1,270 s on 16 vCPUs (AMD EPYC).", "r²SCAN+rVV10 first steps from several poses in the DFT code, 3 runs (103 atoms): 134 to 282 s each on 8 vCPUs (AMD EPYC).", "r²SCAN+rVV10 relaxation, 3 runs (103 atoms): 76 to 148 s each on 8 vCPUs (AMD EPYC).", "r²SCAN+rVV10 forces at displaced structures, for vibrations, in the DFT code (103 atoms): 1,692 s on 8 vCPUs (AMD EPYC).", "r²SCAN+rVV10 single point, 3 runs (103 atoms): 94 to 243 s each on 8 vCPUs (AMD EPYC).", "rev-vdW-DF2 and RPBE single points (103 atoms): 36 s on 8 vCPUs (AMD EPYC).", "HSE06 single point (103 atoms): 20 s on one H200.", "ωB97M-V single point (103 atoms): 19 s on one H200."]}